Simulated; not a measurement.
{"formula": "K2Hg3Si2S8", "space_group": "C2", "property": "relaxed structure and formation energy", "method": {"name": "r²SCAN+rVV10", "program": "dft"}, "notes": ["A learned potential took the relaxation's first steps, and DFT finished it. No distortion of lower symmetry was looked for, except any that an order of spins or orbitals brings, so the crystal may be unstable against one.", "The values with spin–orbit coupling rest on a further run, with no atom moved. All the others leave it out.", "The hull is built from a list of measured and predicted phases of these elements, in the same method. Most of those were relaxed by a learned potential and then loosely by DFT, which in a few left the potential's cell as it was.", "A label such as Hg1 counts that element's sites, in the structure's order.", "Our list of phases has no other structure of this formula, so none was compared.", "The gap in r²SCAN+rVV10 is typically 20 to 30% too narrow, by our tests."], "structure": {"cell": {"a": 9.61, "b": 8.132, "c": 9.58, "beta": 93.98}, "sites": [["K", "4c", 0.2235, 0, 0.7355], ["Hg", "2a", 0, 0.321, 0], ["Hg", "2a", 0, 0.8077, 0], ["Hg", "2b", 0, 0.6363, 0.5], ["Si", "4c", 0.2345, 0.4961, 0.7674], ["S", "4c", 0.0457, 0.3551, 0.7538], ["S", "4c", 0.0817, 0.8475, 0.2431], ["S", "4c", 0.2391, 0.6363, 0.5765], ["S", "4c", 0.2507, 0.1384, 0.0506]], "relaxed_in": "r²SCAN+rVV10", "before_relaxation": {"source": "a calculated one from the Open Quantum Materials Database", "space_group": "C2", "cell": {"a": 9.66, "b": 8.482, "c": 9.716, "beta": 94.69}, "sites": [["K", "4c", 0.2165, 0, 0.7292], ["Hg", "2a", 0, 0.308, 0], ["Hg", "2a", 0, 0.7904, 0], ["Hg", "2b", 0, 0.6292, 0.5], ["Si", "4c", 0.233, 0.4881, 0.7724], ["S", "4c", 0.0435, 0.3536, 0.7552], ["S", "4c", 0.0853, 0.8423, 0.2419], ["S", "4c", 0.2387, 0.6283, 0.5849], ["S", "4c", 0.2494, 0.125, 0.0467]]}}, "values": {"formation_energy_eV_per_atom": -0.802, "energy_above_hull_meV_per_atom": 0, "cohesive_energy_eV_per_atom": 3.36, "band_gap_eV": 1.82, "gap_is_direct": false, "least_direct_gap_eV": 2.4, "density_g_per_cm3": 4.41, "volume_Å3_per_atom": 24.89, "magnetic_order": "none", "formation_energy_with_spin_orbit_eV_per_atom": -0.805, "band_gap_with_spin_orbit_eV": 1.81, "least_direct_gap_with_spin_orbit_eV": 2.39, "dimensions_of_bonding": 3, "is_polar": true, "nearest_neighbours_Å": {"Si–S": 2.09, "Hg–S": 2.36, "K–S": 3.2}, "neighbours": {"K": "8 S at 3.20 to 3.58 Å [KS₈ triangular dodecahedron]", "Hg1 and Hg2": "4 S (2 at 2.43 to 2.44 and 2 at 2.83 to 2.84 Å, the nearest two 165 to 167° apart) [HgS₄, with angles of 90 to 167°]", "Hg3": "4 S (2 at 2.36 and 2 at 3.15 Å, the nearest two 180° apart) [HgS₄, with angles of 87, 93, 114 and 180°; 2 more S at 3.34 Å]", "Si": "4 S at 2.09 to 2.16 Å [SiS₄ tetrahedron, angles 101 to 114°]", "S1 and S3": "1 Si at 2.14 to 2.16 Å, 1 Hg at 2.36 to 2.44 Å (Si–S–Hg 101 to 102°) and 2 K at 3.23 to 3.37 Å", "S2": "1 Si at 2.15 Å, 2 Hg at 2.43 and 3.15 Å and 2 K at 3.20 and 3.39 Å", "S4": "1 Si at 2.09 Å, 2 Hg at 2.83 and 2.84 Å and 2 K at 3.22 and 3.58 Å"}, "shortest_distances_of_other_pairs_Å": {"Hg–Si": 3.48, "K–Hg": 3.77, "Hg–Hg": 3.96}, "lowest_mixture_of_other_formulas": [{"formula": "K2Si2S5", "space_group": "C2/c", "share_of_atoms": 0.6, "formation_energy_eV_per_atom": -1.167, "structure_is_from": "OQMD"}, {"formula": "HgS", "space_group": "P3_221", "share_of_atoms": 0.4, "formation_energy_eV_per_atom": -0.242, "structure_is_from": "the Materials Project"}], "energy_above_that_mixture_meV_per_atom": -5}, "notes_on_the_results": {"notes": ["Through their 4 S, Hg1 and Hg3 each share corners with 2 Hg (Hg–S–Hg 116 to 127°) and 4 Si. Through its 4 S, Hg2 shares corners with 4 Hg (Hg–S–Hg 116 to 127°) and 4 Si. Through its 4 S, Si shares corners with 6 Hg. That count leaves out K.", "The formation energy is relative to bcc K, solid Hg, diamond Si and orthorhombic S₈.", "The relaxed crystal is itself among the listed phases, one from OQMD.", "No moments survive from a start with parallel spins.", "The band gap is indirect, from the zone-boundary point k = (1, 0, 0) to Γ. The least direct gap lies at the zone-boundary point k = (1, 0, 0). Here k is in the reciprocal axes of the conventional cell."], "on_the_method": {"known_error": "On compounds with a large volume per atom in our tests, it missed measured formation enthalpies by 0.06 eV per atom and volumes by 1.7% on average. Its competing phases and elements may have used any of our builds. Put on one zero, their energies agreed within 0.13 meV per atom in nine of ten, but about one magnetic run in fifty ended in another state."}}, "run_times": {"relaxation_and_ground_state": ["The learned potential PET-MAD, first guess at the structure, which DFT may not use (15 atoms): 16 s on 4 vCPUs (AMD EPYC).", "r²SCAN+rVV10 single point, 2 runs (15 atoms): 7 s (30 k-points, spin-polarised) and 9 s (108 k-points) on 16 vCPUs (AMD EPYC).", "r²SCAN+rVV10 single point (15 atoms, 18 k-points): 17 s on 4 vCPUs (Intel Xeon).", "r²SCAN+rVV10 relaxation (15 atoms, 30 k-points, 7 steps): 11 s on 16 vCPUs (AMD EPYC).", "r²SCAN+rVV10 single point with band energies, 2 runs (15 atoms, 30 k-points): 6 s (bands at 20 k-points) and 9 s (bands at 78 k-points) on 16 vCPUs (AMD EPYC).", "r²SCAN+rVV10+SOC single point with band energies (15 atoms, 18 k-points, bands at 12 k-points): 13 s on 16 vCPUs (AMD EPYC).", "Together these used 17 vCPU-minutes."]}}